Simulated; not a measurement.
{"formula": "(H3O)(HF)F", "space_group": "P2_1/c", "property": "Bader charges", "method": {"name": "r²SCAN+rVV10, with Bader's analysis of the density", "program": "our DFT code", "known_error": "In our tests on over 100 crystals, our DFT code's and VASP's mean charges of an element differed by 0.01 e in the median, and by about 0.3 e at most, in perchlorates, where our DFT code's match a calculation with all the electrons."}, "notes": ["Sites are numbered by element in the order of the structure's list, and are given only where an element's atoms differ by 0.05 e or more.", "A Bader charge is not an oxidation state: in a salt it's usually smaller, and in an alloy it also counts how the atoms share the space.", "Our own script averages the atoms' charges, and gives any maximum of the density on a bond between two like atoms of a non-metal or metalloid to those atoms.", "The remaining notes are on the crystal's structure and ground state.", "In a crystal of molecules, the gap in r²SCAN+rVV10 was typically 35 to 45% narrower than by G₀W₀ in our tests."], "values": {"mean_charges_e": {"O": -1.26, "H": 0.71, "F": -0.78}, "charges_of_unlike_sites_e": {"H1": 0.69, "H2": 0.69, "H3": 0.69, "H4": 0.75}, "mean_basin_volumes_Å3": {"O": 16.1, "H": 1.1, "F": 16.2}}, "structure": {"cell": {"a": 3.266, "b": 5.936, "c": 11.031, "beta": 97.35}, "sites": [["O", "4e", 0.0365, 0.1497, 0.3773], ["H", "4e", 0.111, 0.7054, 0.6544], ["H", "4e", 0.1769, 0.0793, 0.3092], ["H", "4e", 0.2403, 0.1864, 0.45], ["H", "4e", 0.4567, 0.1297, 0.1192], ["F", "4e", 0.3377, -0.0119, 0.2015], ["F", "4e", 0.4371, 0.7329, 0.4425]], "relaxed_in": "r²SCAN+rVV10", "starting_structure": "a measured one, of the deuterated compound, from the Crystallography Open Database"}, "ground_state": {"method": "r²SCAN+rVV10", "program": "our DFT code", "energy_above_hull_meV_per_atom": 0, "magnetic_order": "none"}, "notes_on_the_results": {"notes": ["The remaining notes are on the crystal's structure and ground state.", "Its volume ends 10% smaller than in the measured structure from which it began. The calculation leaves out thermal and zero-point expansion."]}, "run_times": {"this_property": ["Our DFT code, r²SCAN+rVV10 single point with Bader charges (28 atoms, 192 k-points): 11 s on 16 vCPUs (Intel Xeon)."]}}